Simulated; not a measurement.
{"material": "amorphous Al₅₀Mg₄₀Si₁₀ oxide", "nominal_atomic_percent": {"Al": 21.28, "Mg": 17.02, "O": 57.45, "Si": 4.26}, "how_its_cells_were_made": "The learned potential PET-MAD-S 1.6 cooled 6 melts of about 99 atoms (starting temperature 2900 to 3800 K) at 64 to 83 K/ps, with its pressure corrected to DFT's, to 45% of their starting temperature, and then to 300 K in a few ps. VASP, in r²SCAN+rVV10 without spin, then relaxed each glass's atoms and volume at 0 K. Springs kept the hot anions from pairing. So fast a quench leaves more disorder than a real glass has, and the composition may really crystallise or unmix.", "cell": "Number 1 of 6. One cell's values scatter about the glass's.", "atoms_in_the_cell": {"Al": 22, "Mg": 17, "O": 58, "Si": 4}, "structure": {"method": "A learned potential's quench, last relaxed in r²SCAN+rVV10 by our DFT code.", "cubic_cell_side_angstrom": 10.437, "positions_angstrom": {"Al": [[5.66, 8.59, 8.59], [0.39, 10.09, 7.9], [8.46, 3.09, 5.86], [6.11, 2.94, 0.16], [1.15, 8.15, 0.03], [8.17, 0.31, 9.34], [4.61, 0.3, 2.49], [9.12, 7.86, 3.98], [4.03, 8.0, 3.79], [6.84, 3.62, 8.17], [0.09, 4.97, 6.92], [4.59, 1.33, 5.11], [8.88, 8.26, 1.05], [4.53, 8.31, 0.83], [1.58, 6.01, 2.92], [5.6, 4.26, 5.45], [9.81, 3.0, 9.01], [0.44, 4.36, 1.1], [9.37, 4.94, 4.0], [6.94, 4.04, 2.84], [9.68, 5.98, 9.38], [10.31, 0.28, 0.76]], "Mg": [[3.68, 3.03, 7.75], [6.91, 6.12, 0.21], [2.76, 6.04, 9.97], [4.01, 3.61, 2.79], [7.69, 0.01, 6.61], [7.65, 6.39, 6.56], [5.23, 0.74, 9.19], [2.56, 4.79, 5.4], [7.66, 0.96, 1.7], [3.2, 9.54, 6.83], [1.21, 7.76, 5.18], [1.55, 9.35, 2.84], [9.62, 0.42, 4.33], [2.73, 10.38, 10.29], [1.69, 7.21, 7.72], [6.61, 6.83, 3.13], [0.77, 2.11, 2.66]], "O": [[8.02, 9.27, 4.91], [3.5, 6.79, 8.19], [2.87, 8.05, 0.28], [0.94, 9.7, 9.58], [0.91, 1.15, 7.2], [3.11, 4.25, 9.33], [1.69, 3.08, 0.9], [6.73, 9.97, 8.41], [9.87, 4.15, 5.57], [6.94, 4.49, 6.59], [6.78, 4.41, 9.74], [6.93, 1.35, 10.21], [10.25, 3.99, 2.67], [5.0, 2.75, 5.98], [5.48, 4.55, 3.74], [7.28, 5.47, 1.97], [9.11, 10.1, 7.94], [5.73, 7.7, 10.12], [8.1, 8.06, 2.55], [9.56, 0.93, 2.33], [8.2, 6.45, 4.7], [8.63, 9.86, 0.39], [3.65, 7.87, 5.79], [0.17, 8.52, 1.39], [2.54, 4.66, 3.51], [5.91, 7.33, 7.27], [9.68, 4.4, 10.25], [6.73, 2.7, 1.82], [3.16, 1.66, 9.47], [4.38, 5.38, 6.12], [6.35, 10.33, 2.92], [8.44, 1.42, 5.53], [1.31, 6.05, 6.25], [8.42, 2.88, 7.84], [2.33, 3.14, 6.25], [0.55, 3.93, 8.18], [4.38, 3.14, 0.86], [4.17, 9.59, 8.5], [8.62, 7.03, 10.28], [4.53, 10.15, 0.82], [5.46, 2.63, 8.61], [4.31, 1.76, 3.42], [1.54, 0.4, 1.48], [7.96, 3.77, 4.21], [0.83, 6.82, 9.36], [9.23, 6.0, 7.67], [5.8, 0.07, 5.48], [4.79, 7.35, 2.25], [1.46, 5.8, 1.17], [2.33, 7.47, 3.55], [0.05, 9.03, 4.22], [10.43, 6.4, 3.7], [0.94, 1.49, 4.51], [3.57, 9.65, 3.37], [3.12, 0.75, 5.89], [5.76, 8.11, 4.39], [1.31, 8.89, 6.93], [9.72, 1.48, 9.9]], "Si": [[3.02, 3.02, 10.36], [4.38, 6.83, 6.84], [1.72, 1.68, 5.92], [6.51, 9.54, 4.36]]}}, "density": {"method": "The volume that VASP's r²SCAN+rVV10 gave after the learned potential's quench.", "known_error": "It was 4% from the measured density (root mean square) in 45 oxide glasses and dense films.", "g_per_cm3": 2.99}, "thermal_conductivity": {"method": "Calculated by the harmonic theory of Allen and Feldman, in r²SCAN+rVV10 without spin, by our plane-wave PAW DFT code. That relaxed the cell's atoms again at its volume, to 0.003 eV/Å, and found its force constants by perturbation theory, at 500 eV and Γ. They were interpolated to 4×4×4 wavevectors, with the long-ranged forces of the Born charges. A mode's diffusivity sums its couplings to the others by the heat flux, and we gave that sum's delta function a Gaussian's standard deviation of 1.4 meV, which is four spacings of the lower half of the modes. The modes have Bose–Einstein statistics, and the structure is frozen at every temperature. Anharmonicity, the long free paths of sound waves, any electrons' heat and a film's interfaces are left out.", "known_error": "It usually reads low, and it failed its check on films. For about 55 bulk oxide glasses at room temperature, it gave a median 0.8 of the measured value, and 0.65 to 1.1 for eight in ten. About a quarter of those were measured as diffusivities, which we multiplied by our own heat capacities. For 19 oxide and nitride films the median was 0.8 too, but that range was 0.5 to 1.6, and it predicted the changes between one laboratory's films no better than assuming none. In–Zn and In–Ga–Zn oxides read 0.45 to 0.75, and no oxide of Hf or Zr could be checked. Other temperatures are nearly unchecked, and the cold values can be much lower still, as Si₃N₄'s was at 100 K.", "at_300_k_w_per_m_k": 1.4, "along_x_y_and_z_at_300_k_w_per_m_k": [1.4, 1.37, 1.43], "by_temperature_w_per_m_k": {"100 K": 0.6, "150 K": 0.912, "200 K": 1.13, "250 K": 1.29, "300 K": 1.4, "400 K": 1.54, "500 K": 1.62, "600 K": 1.66}}, "dielectric_response": {"method": "Perturbation theory in r²SCAN+rVV10 by our DFT code, on a shifted 2×2×2 mesh, with the ions' part from the harmonic modes at Γ. One soft mode can dominate that part in a cell.", "known_error": "These weren't themselves checked against measurements. In 356 oxide cells both constants were a median 2% above those of a method in VASP, whose static constant erred by about 25% against measured oxides. That one was 1.6 to 1.8 times too high for five of nine films with much La or Zr, and only 0.4 to 0.6 of the four highest measured constants, those of Nb₂O₅, SrTa₂O₆, LaLuO₃ and a bismuth borate.", "electronic_dielectric_constant": 2.75, "static_dielectric_constant": 8.37, "mean_born_charges_e": {"Al": 2.64, "Mg": 2.01, "O": -1.8, "Si": 3.03}}, "run_times": ["r²SCAN+rVV10 relaxation, perturbation theory with a field and Allen–Feldman sums in our DFT code (101 atoms): 404 s on 16 vCPUs (AMD EPYC)."]}